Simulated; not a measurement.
{"formula": "RbClO3", "space_group": "R3m", "property": "electronic permittivity and Born charges", "method": {"name": "HSE06 perturbation theory, with the ions held, on the structure from r²SCAN", "program": "dft", "known_error": "In our tests of HSE06 on 19 crystals without moments, the electronic permittivity was typically 2% from the measured one, and at worst 35% too low."}, "notes": ["The indices and the reflectance, at normal incidence, hold well below the gap and above the vibrations, and the polarisability is by Clausius and Mossotti's relation. A single permittivity is a mean over directions, and the single index and the reflectance follow from the mean electronic permittivity. The principal indices are listed lowest first, and the birefringence is their spread.", "Tensors have x along a and y in the plane of a and b, and a Born tensor is that of the atom at its site's listed position, with a row for each direction of the field.", "The structure's stability wasn't tested in HSE06.", "The remaining notes are on the crystal's structure and ground state.", "The gap in r²SCAN is typically 20 to 30% too narrow, by our tests."], "caution": "The crystal's structure or ground state is in some doubt; see the notes after the results.", "structure": {"cell": {"a": 6.077, "c": 8.113}, "sites": [["Rb", "3a", 0, 0, 0], ["Cl", "3a", 0, 0, 0.4665], ["O", "9b", 0.1314, 0.8686, 0.3961]], "relaxed_in": "r²SCAN", "starting_structure": "a measured one from the Crystallography Open Database"}, "values": {"electronic_permittivity": 2.34, "refractive_index": 1.53, "principal_refractive_indices": [1.454, 1.567, 1.567], "birefringence": 0.113, "reflectance_below_the_gap": 0.044, "electronic_polarisability_Å3_per_formula_unit": 6.38, "electronic_permittivity_tensor": [[2.45, 0, 0], [0, 2.45, 0], [0, 0, 2.11]], "born_charges_e": [{"site": "Rb", "mean": 1.26, "tensor": [[1.3, 0, 0], [0, 1.3, 0], [0, 0, 1.17]]}, {"site": "Cl", "mean": 2.29, "tensor": [[2.88, 0, 0], [0, 2.88, 0], [0, 0, 1.11]]}, {"site": "O", "mean": -1.18, "tensor": [[-1.67, 0.49, 0.54], [0.49, -1.11, -0.31], [0.08, -0.05, -0.76]]}]}, "measured": ["The measured refractive index is 1.484, for light polarised along c, on a powder (Swanson et al., NBS Circular 539, 1959).", "The measured refractive index is 1.572, for light polarised in the basal plane, on a powder (Swanson et al., NBS Circular 539, 1959).", "An index that is measured with visible or near-infrared light lies above its long-wavelength limit, and the more so the nearer the light is to the gap."], "ground_state": {"method": "r²SCAN", "program": "dft", "energy_above_hull_meV_per_atom": 97, "magnetic_order": "none"}, "notes_on_the_results": {"notes": ["The remaining notes are on the crystal's structure and ground state.", "Learned potentials relaxed some other structures of this formula and put them higher, and DFT didn't calculate them, so one may still be lower."]}, "run_times": {"this_property": ["HSE06 single point (5 atoms, 32 k-points): 6 s on 16 vCPUs (AMD EPYC).", "HSE06 DFPT permittivity and Born charges with their ground state (5 atoms, 32 k-points, further k-points of its own for the field's response): 15 s on 16 vCPUs (AMD EPYC).", "Together these used 5.6 vCPU-minutes."]}}